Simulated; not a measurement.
{"formula": "Cu2O", "space_group": "Pn-3m", "property": "point defect", "of": {"defect": "O vacancy"}, "method": {"name": "HSE06 supercell at one k-point, with the atoms relaxed from where r²SCAN left them after a search in PBEsol, and corrected for its size, with r²SCAN's changes of energy in a larger supercell of 120 atoms", "program": "VASP 6.6.1, with our DFT code for the band gap and the permittivities, and pydefect 0.10.1 for the correction", "known_error": "Seven anion vacancies' levels were 0.5 eV from measured ones on average; those tests had no larger supercell and no relaxation in the hybrid."}, "notes": ["Charges from +2 to 0 were calculated, in a supercell of 54 atoms whose images lie 9.5 Å apart. There, at one mean-value k-point, away from Γ, VASP relaxed five defect structures with PBEsol, and then, with r²SCAN, the best at each charge that the defect held. A relaxation stops, often at its first step in the second functional, once it is predicted to gain under 4 meV more in the first or 8 meV in the second, and that gain is counted. One that runs out of steps may have up to 50 meV left. The size correction (after Kumagai and Oba) uses a static permittivity of 9.2.", "The remaining notes are on the crystal's structure and ground state.", "r²SCAN binds monovalent Cu in oxides too weakly against divalent Cu and the metal, by about 0.1 eV for each Cu atom in our test against measurement. So it makes Cu₂O unstable against CuO and Cu, though the real one is stable.", "r²SCAN puts Cu's and Ag's filled d levels too high, so such a compound's gap is typically 0.8 to 1.5 eV too narrow, and can close."], "caution": "Some of these results are doubtful; see the notes after them.", "structure": {"origin_choice": 2, "cell": {"a": 4.246}, "sites": [["Cu", "4b", 0, 0, 0], ["O", "2a", 0.25, 0.25, 0.25]], "relaxed_in": "r²SCAN", "starting_structure": "a measured one from the Crystallography Open Database"}, "values": {"host_band_gap_eV": 2.03, "stable_charges": [0], "further_charges_may_be_stable": true, "transition_levels": []}, "ground_state": {"method": "r²SCAN", "program": "our DFT code", "energy_above_hull_meV_per_atom": 27, "magnetic_order": "none"}, "notes_on_the_results": {"notes": ["VASP then relaxed the perfect cell and one of the defect's structures in HSE06, on the same lattice. The perfect cell's atoms moved by up to 0.01 Å, which gained 0.01 eV, and the defect's structures were given the same moves beforehand. The valence-band top is the perfect cell's highest level, moved by r²SCAN's step from its k-point to the true top, and the gap of 2.0 eV is HSE06's by our DFT code.", "With r²SCAN, VASP also relaxed the states that are stable or nearly so in a larger supercell, of 120 atoms whose images lie 12.7 Å apart, and corrected them likewise. That changed their energies by −0.09 eV at 0. HSE06 wasn't run in that cell, and its energies at those charges are given the same changes.", "The defect is neutral at every Fermi level, with no level found in the gap. No positive state was found to be stable in the gap. No negative state was found to be stable in the gap.", "Counting from the valence-band top, the study from r²SCAN's energies, in the same gap, has no level in the gap.", "At a charge of 0, its 4 nearest Cu (at first 1.84 Å away) move about 0.3 Å inwards.", "The defect's own relaxation in HSE06 gained 0.03 eV at 0.", "No run was made at a negative charge, since the search stops where PBEsol shows no level of the defect's own for more electrons, so such a state isn't ruled out."]}, "run_times": {"this_property": ["Our DFT code, r²SCAN single point (6 atoms, 108 k-points): 4 s on 4 vCPUs (AMD EPYC).", "Our DFT code, HSE06 single point (6 atoms, 256 k-points): 11 s on 16 vCPUs (AMD EPYC).", "Our DFT code, r²SCAN single point with band energies (6 atoms, 256 k-points, bands at 4 k-points): 6 s on 4 vCPUs (AMD EPYC).", "Our DFT code, r²SCAN DFPT Γ-point phonons, permittivity and Born charges with their ground state (6 atoms, 500 k-points, 500-point k-mesh for the density and further k-points of its own for the field's response): 13 s on 16 vCPUs (AMD EPYC).", "pydefect, finite-size charge corrections, 3 runs: 2 s each on 4 vCPUs (AMD EPYC), summing to 6 s.", "Its runs, timed or not, include those on the perfect crystal, and the semilocal search for the defect's structures."]}}